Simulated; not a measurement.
{"formula": "MgSiP2", "space_group": "I-42d", "property": "the gap and the moments in a hybrid functional", "method": {"name": "a hybrid functional, starting from the crystal as relaxed in r²SCAN", "program": "dft", "settings": {"hybrid": "r2SCANh"}, "run_in": "r²SCANh", "as_run": ["The DFT code calculated the crystal as relaxed in r²SCAN, with no atom moved, in r²SCANh, which has 10% exact exchange at every range, with the rest of exchange and correlation from r²SCAN."], "in_general": "Bands and any moments are made self-consistent in the hybrid from the ground state's magnetic order, with atoms held and without spin–orbit coupling. The less a crystal screens, the more exact exchange it needs. In our tests against 125 nonmagnetic solids' measured gaps, HSE06 was mostly nearer where PBE0 gave under 5 eV, which averaged 0.5 too wide. PBE0 was nearer above. Beyond 6.5 eV both fell short. The DFT code gives the levels and the moments, and our own scripts find the band edges among them."}, "notes": ["The DFT code calculated the crystal as relaxed in r²SCAN, with no atom moved, in r²SCANh, which has 10% exact exchange at every range, with the rest of exchange and correlation from r²SCAN."], "values": {"band_gap_by_r²SCANh_in_eV": 2.09}, "structure": {"cell": {"a": 5.721, "c": 10.195}, "sites": [["Mg", "4a", 0, 0, 0], ["Si", "4b", 0, 0, 0.5], ["P", "8d", 0.2927, 0.25, 0.125]], "relaxed_in": "r²SCAN", "starting_structure": "a calculated one from the Open Quantum Materials Database"}, "notes_on_the_results": {"notes": ["Band gap (r²SCANh): 2.09 eV, direct, at Γ. r²SCAN's own gap is 1.62 eV, and direct."]}, "run_times": {"this_calculation": ["r²SCANh single point with band energies (8 atoms, 75 k-points, bands at 3 k-points): 18 s on 16 vCPUs (AMD EPYC)."]}}